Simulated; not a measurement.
{"formula": "BaSr2MnCl8", "space_group": "P2/m", "property": "relaxed structure and formation energy", "method": {"name": "r²SCAN+U+rVV10 (U = 1.7 eV on Mn)", "program": "dft", "known_error": "On oxides and halides with a U in our tests, it missed measured formation enthalpies by 0.03 eV per atom and volumes by 2% on average. Its competing phases and elements may have used any of our builds. Put on one zero, their energies agreed within 0.13 meV per atom in nine of ten, but about one magnetic run in fifty ended in another state."}, "notes": ["A learned potential took the relaxation's first steps, and DFT finished it. No distortion of lower symmetry was looked for, except any that an order of spins or orbitals brings, so the crystal may be unstable against one.", "The hull is built from a list of measured and predicted phases of these elements, in the same method. Most of those were relaxed by a learned potential and then loosely by DFT, which in a few left the potential's cell as it was.", "The energies of the metals with a U, and of O₂, F₂ and Cl₂, each have a shift that is fitted to measured formation enthalpies.", "A label such as Cl1 counts that element's sites, in the structure's order.", "The formation energy is relative to bcc Ba, fcc Sr (ferromagnetic in r²SCAN+rVV10, unlike the real metal; the moments lower that metal by about 8 meV per Sr atom), Mn's fitted energy and Cl₂'s fitted energy.", "Our list of phases has no other structure of this formula, so none was compared.", "In our tests on five chlorides and bromides, the gap in r²SCAN with a U was up to 1.5 eV too narrow.", "r²SCAN+U+rVV10 can choose the wrong magnetic order, or give one to a crystal that really has none."], "caution": "Some of these results are doubtful; see the notes after them.", "structure": {"cell": {"a": 6.484, "b": 8.761, "c": 6.348, "beta": 89.87}, "sites": [["Ba", "1a", 0, 0, 0], ["Sr", "2l", 0.5, 0.2651, 0.5], ["Mn", "1b", 0, 0.5, 0], ["Cl", "2m", 0.2562, 0, 0.6052], ["Cl", "2n", 0.2325, 0.5, 0.667], ["Cl", "4o", 0.2345, 0.2874, 0.1373]], "relaxed_in": "r²SCAN+U+rVV10 (U = 1.7 eV on Mn)", "before_relaxation": {"source": "a calculated one from the Alexandria database", "space_group": "P2/m", "cell": {"a": 6.564, "b": 8.823, "c": 6.661, "beta": 90.63}, "sites": [["Ba", "1a", 0, 0, 0], ["Sr", "2l", 0.5, 0.2666, 0.5], ["Mn", "1b", 0, 0.5, 0], ["Cl", "2m", 0.28, 0, 0.6405], ["Cl", "2n", 0.2565, 0.5, 0.694], ["Cl", "4o", 0.2133, 0.2897, 0.1616]]}}, "values": {"formation_energy_eV_per_atom": -2.479, "energy_above_hull_meV_per_atom": 98, "band_gap_eV": 4.51, "gap_is_direct": false, "least_direct_gap_eV": 4.54, "density_g_per_cm3": 3.0, "volume_Å3_per_atom": 30.05, "magnetic_order": "ferromagnetic", "kind_of_order_is_decided_in_this_method": false, "net_moment_μB_per_formula_unit": 5.0, "dimensions_of_bonding": 3, "is_polar": false, "nearest_neighbours_Å": {"Mn–Cl": 2.56, "Sr–Cl": 2.88, "Ba–Cl": 3.0}, "neighbours": {"Ba": "6 Cl (2 at 3.00 and 4 at 3.07 Å) [BaCl₆ octahedron, angles 70 to 110°]", "Sr": "6 Cl (2 at 2.88 and 4 at 2.89 Å) [SrCl₆ octahedron, angles 73 to 101°]", "Mn": "6 Cl (4 at 2.56 and 2 at 2.59 Å) [MnCl₆ octahedron, angles 86 to 94°]", "Cl1": "2 Sr at 2.89 Å and 1 Ba at 3.00 Å", "Cl2": "1 Mn at 2.59 Å and 2 Sr at 2.89 Å", "Cl3": "1 Mn at 2.56 Å, 1 Sr at 2.88 Å and 1 Ba at 3.07 Å"}, "lowest_mixture_of_other_formulas": [{"formula": "Ba2SrCl6", "space_group": "P-62m", "share_of_atoms": 0.375, "formation_energy_eV_per_atom": -2.927, "structure_is_by_analogy": true}, {"formula": "SrCl2", "space_group": "Pnma", "share_of_atoms": 0.375, "formation_energy_eV_per_atom": -2.857, "structure_is_by_analogy": true}, {"formula": "MnCl2", "space_group": "R-3m", "share_of_atoms": 0.25, "formation_energy_eV_per_atom": -1.635, "structure_is_from": "the Materials Project"}], "energy_above_that_mixture_meV_per_atom": 98}, "notes_on_the_results": {"notes": ["Another state ties with parallel spins, which are shown by convention.", "The lowest orders that were compared lie within 1 meV per magnetic atom of each other, so in this method the crystal would order only below about 10 K, if at all, unless other pairs of spins couple more strongly.", "Through its 6 Cl, Ba shares edges with 2 Mn, and corners with 8 Sr. Through its 6 Cl, Sr shares edges with 2 Sr, and corners with 4 Ba and 4 Mn. Through its 6 Cl, Mn shares edges with 2 Ba, and corners with 8 Sr.", "The SrCl₂ in the mixture lies 9 meV per atom below a measured form, which is in space group Fm-3m (COD 1541509).", "The magnetic order is undecided, since the lowest states are too close to rank with confidence.", "The gap depends on the order: in r²SCAN+U+rVV10 and on the same k-points, another state, with opposed spins and no net moment, has a gap that is 0.19 eV wider.", "Occupations of the d shells' natural orbitals, out of 1 for each spin, with U = 1.7 eV on Mn: Mn, majority 1.00 × 3, 0.99 × 2 and minority 0.09, 0.08, 0.02 × 3.", "The band gap is indirect, from the zone-boundary point k = (0, 0.5, 0) to Γ. Both edges of the gap belong to the majority spin. The least direct gap within one spin lies at Γ. Here k is in the reciprocal axes of the conventional cell."]}, "run_times": {"relaxation_and_ground_state": ["The learned potential PET-OMat, first guess at the structure, which DFT may not use (12 atoms): 14 s on 4 vCPUs (AMD EPYC).", "r²SCAN+U+rVV10 single point, 5 runs (12 atoms, spin-polarised): from 20 s (3×3×3 k-mesh, light settings) to 28 s (36 k-points) on 4 vCPUs (Intel Xeon), summing to 1.9 min.", "r²SCAN+U+rVV10 single point, 10 runs (spin-polarised): from 8 s (24 atoms, 12 k-points, light settings) to 32 s (24 atoms, 54 k-points) on 16 vCPUs (Intel Xeon), summing to 2.3 min.", "r²SCAN+U+rVV10 relaxation (12 atoms, 36 k-points, spin-polarised, 6 steps): 23 s on 16 vCPUs (Intel Xeon).", "r²SCAN+U+rVV10 single point with band energies, 2 runs (12 atoms, 108 k-points, spin-polarised): 18 s (bands at 19 k-points) and 30 s (bands at 90 k-points) on 16 vCPUs (Intel Xeon).", "Together these used 65 vCPU-minutes."]}}